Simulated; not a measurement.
{"material": "amorphous SiO₂/largely crystalline HfO₂ with an oxide layer of 75% Te and 25% Zr", "family": "dipole layers between amorphous silica and largely crystalline hafnia", "design": {"dopant": "Te", "codopant": "Zr", "share": 25}, "added_cations_1e14_per_cm2": {"Te": 5.44, "Zr": 1.81}, "method": "Learned potentials made this structure. NEP89 quenched the two films, and PET-MAD relaxed them, and then, with every mass set to 25 u, melted the middle of the stack at 5000 K, held it at 3200 K for 4.5 ps, cooled it to 1400 K in 9 ps and then to 100 K, and relaxed it. r²SCAN at 500 eV (PAW, Γ point, dipole correction) then relaxed it for up to 12 steps, towards 0.12 eV/Å. Atoms tagged 0 stayed where the potentials put them, and those tagged 2 moved as one body. The undoped stacks' and crystalline oxides' values were calculated beforehand in the DFT code, with the same PAW files. A threshold shift is the vacuum step of a blank, which is the same stack with a layer of HfO₂, less this stack's.", "check_against_measurements": "This method missed its check: for six elements, differences between mean shifts were 0.32 V off, where 0.25 was allowed and predicting no change gives 0.44. That supports a large change's direction, and not its size. The other quantities are unchecked. No measured shift was compared for Te. No measured shift was compared for Zr.", "limits": "There is no silicon channel, gate metal or fixed charge, and the layer was put at the interface by hand. The potentials have no explicit long-range electrostatics. PET-MAD's energies favour large dipoles more than r²SCAN's do, so it probably exaggerates differences between layers. The slab's free faces can set its gap. The melt's height is fixed by an assumed volume for each oxide, which the added thickness mostly repeats.", "note": "This is one small glass. Its step scatters from glass to glass by 0.6 to 1.2 V, depending on the layer, so only the mean of many is a prediction. A state's shares are as the DFT code divides it among the atoms, and another division would give other shares.", "zero_of_the_shifts": "The blank only adds HfO₂ to HfO₂, which should shift nothing, yet its vacuum step lies 0.26 ± 0.05 V from that of the stack with no layer, for an unknown cause. So the zero of these shifts is unsure by about that much, and those from the blank were mostly more negative than the measured ones.", "threshold_shift_of_all_cells_V": {"mean": -0.697, "standard_error": 0.067, "cells": 126, "mean_from_the_stack_with_no_layer": -0.439}, "r2SCAN": {"vacuum_step_hafnia_less_silica_eV": -0.677, "slab_gap_eV": 3.824, "highest_filled_state_shares": {"Si": 0.0, "O": 0.95, "Hf": 0.04, "Te": 0.0, "Zr": 0.0}, "lowest_empty_state_shares": {"Si": 0.03, "O": 0.45, "Hf": 0.01, "Te": 0.5, "Zr": 0.01}, "threshold_shift_V": -0.564, "largest_force_left_eV_per_angstrom": 0.094, "dopants": {"Te": {"effective_coordination_number": 3.23, "oxygen_bond_angstrom": 1.922, "share_of_its_oxygens_on_Si": 0.53, "share_of_its_oxygens_on_Hf": 0.32}, "Zr": {"effective_coordination_number": 5.69, "oxygen_bond_angstrom": 2.095, "share_of_its_oxygens_on_Si": 0.27, "share_of_its_oxygens_on_Hf": 0.45}}, "Si_O_Si_bridges": 40, "oxygens_on_one_Si": 16, "O_O_bonds": 0}, "structure_from_the_learned_potentials": {"cell_angstrom": [10.5, 10.5, 30.0], "elements": "Si Si O O O O Si Si O Si Si Si O O Si O O O O O Si Si Si O Si Si O O Si Si O Si O O O O O Si Si O O O O O O O O O O O Si O Si O O O Si O O O Si O O O O O O O O Si Si O O O O O Hf Hf Hf O O O Hf O O O O O Hf O Hf O Hf O O O O Hf O O Hf O Hf Hf Hf O O Hf Hf O Hf O O O O O Hf O O O O O Hf Hf Hf O Hf O Hf O O O O O O Hf O O O O O Hf O Hf Te O O O O O Te Te Zr O Te Te O O Zr O O Te O O O O O O", "tags": "111011101000100000101010100111110001000011100110010010100101111001100101112111111212122221212121122212221112112222121112212121122211112222221121111111111111111111111111", "positions_angstrom": [[2.577, 9.59, 10.116], [8.134, 1.064, 9.48], [1.538, 5.816, 9.903], [2.651, 1.291, 7.49], [4.009, 2.303, 11.276], [10.215, 9.612, 12.525], [4.461, 2.097, 12.839], [8.625, 1.405, 6.38], [7.518, 6.908, 13.027], [2.862, 2.906, 7.42], [1.826, 6.92, 8.773], [10.411, 3.842, 6.331], [3.311, 2.518, 13.94], [6.499, 3.457, 7.654], [7.624, 4.631, 7.698], [4.256, 3.054, 6.499], [7.015, 5.874, 6.874], [8.949, 10.359, 5.958], [3.314, 9.272, 11.53], [7.37, 8.236, 5.832], [3.742, 9.08, 15.837], [3.783, 0.12, 7.527], [3.936, 3.648, 10.337], [3.461, 9.398, 6.496], [4.188, 9.522, 12.86], [7.291, 8.768, 9.038], [8.755, 1.414, 8.023], [5.941, 1.134, 18.483], [1.707, 5.266, 11.394], [7.018, 3.965, 10.28], [8.838, 8.413, 14.571], [4.756, 1.065, 17.327], [2.096, 7.242, 5.627], [6.136, 8.044, 8.148], [7.091, 1.838, 5.894], [4.794, 2.358, 16.39], [9.135, 4.276, 7.243], [0.604, 6.722, 6.114], [6.324, 7.329, 6.685], [3.176, 3.6, 8.879], [3.207, 4.668, 11.36], [1.016, 7.36, 14.919], [7.44, 2.387, 10.123], [7.843, 4.937, 9.261], [9.776, 2.42, 5.748], [7.373, 8.029, 10.491], [1.724, 8.338, 9.55], [1.421, 3.504, 6.914], [3.222, 7.095, 7.95], [0.57, 4.105, 11.706], [3.409, 7.758, 6.472], [8.639, 8.682, 8.079], [7.212, 3.75, 13.176], [4.869, 7.239, 5.963], [1.593, 6.399, 12.538], [10.0, 7.893, 5.849], [8.78, 8.806, 6.431], [1.393, 0.142, 10.495], [7.026, 10.352, 9.286], [7.306, 4.505, 11.761], [0.998, 6.018, 14.017], [7.247, 4.664, 14.482], [9.953, 5.454, 13.789], [5.224, 0.85, 7.303], [3.758, 9.966, 8.988], [1.809, 4.714, 14.552], [5.43, 4.133, 10.037], [0.204, 5.249, 5.494], [0.657, 6.54, 7.732], [0.074, 0.288, 11.465], [5.748, 2.313, 6.782], [9.281, 0.536, 10.492], [1.211, 5.963, 20.843], [2.294, 6.073, 17.174], [8.11, 2.489, 24.501], [3.493, 0.885, 18.36], [7.812, 5.958, 19.11], [5.036, 4.216, 20.339], [5.377, 7.798, 20.311], [1.053, 0.795, 18.874], [3.994, 6.022, 20.605], [2.86, 5.993, 24.494], [10.434, 7.652, 20.407], [0.052, 2.491, 24.444], [9.106, 2.476, 20.558], [8.112, 5.987, 24.496], [2.854, 9.492, 24.498], [0.006, 7.744, 22.487], [9.257, 7.74, 24.074], [1.463, 7.744, 18.966], [6.67, 9.488, 22.973], [8.905, 4.233, 18.801], [9.258, 0.738, 24.076], [9.462, 7.32, 18.55], [7.783, 4.235, 22.684], [6.989, 6.473, 16.781], [4.544, 7.077, 18.433], [4.004, 0.74, 24.074], [5.256, 0.738, 22.489], [7.785, 0.736, 22.688], [2.297, 2.578, 19.045], [5.256, 7.738, 22.487], [4.004, 7.741, 24.071], [4.006, 4.24, 24.075], [10.162, 0.71, 20.367], [6.287, 9.595, 20.902], [8.574, 2.801, 13.144], [1.42, 5.993, 22.968], [8.482, 9.216, 18.287], [6.504, 6.019, 20.773], [6.67, 5.987, 22.972], [7.784, 7.74, 22.686], [5.256, 4.239, 22.491], [0.007, 0.74, 22.488], [1.225, 9.523, 20.797], [0.053, 5.992, 24.441], [2.547, 5.84, 19.174], [7.001, 7.945, 19.024], [4.784, 0.522, 12.948], [2.534, 7.744, 22.68], [2.535, 0.743, 22.682], [9.39, 0.726, 14.977], [6.669, 2.486, 22.974], [7.713, 2.549, 18.977], [1.418, 9.493, 22.968], [6.413, 2.415, 20.738], [5.075, 0.727, 20.367], [0.048, 9.493, 24.443], [1.421, 2.492, 22.97], [2.859, 2.492, 24.5], [3.834, 2.374, 20.486], [9.272, 9.31, 20.248], [9.154, 5.996, 20.66], [10.129, 9.101, 16.833], [5.295, 9.488, 24.441], [9.257, 4.237, 24.071], [5.301, 2.488, 24.448], [5.303, 5.992, 24.447], [8.105, 9.489, 24.506], [2.535, 4.242, 22.684], [1.137, 2.494, 20.803], [10.242, 4.207, 20.394], [0.007, 4.238, 22.485], [2.268, 9.661, 18.919], [7.585, 1.033, 15.645], [6.408, 4.333, 18.852], [0.41, 1.608, 12.354], [5.469, 8.521, 12.748], [2.088, 2.706, 16.726], [8.685, 0.696, 18.861], [3.264, 3.593, 15.617], [10.346, 9.515, 14.74], [8.353, 6.29, 14.944], [3.958, 9.403, 19.973], [10.472, 3.19, 13.318], [5.09, 6.24, 16.834], [1.148, 4.279, 18.954], [3.678, 4.165, 18.782], [0.62, 7.18, 16.984], [7.468, 9.988, 16.697], [5.86, 2.846, 13.186], [7.375, 8.594, 12.362], [7.928, 2.38, 16.867], [4.655, 7.708, 15.712], [2.512, 9.026, 16.887], [3.362, 9.304, 14.256], [4.746, 10.253, 16.364], [9.668, 6.005, 16.351]]}, "structure_after_r2SCAN": {"cell_angstrom": [10.5, 10.5, 30.0], "elements": "Si Si O O O O Si Si O Si Si Si O O Si O O O O O Si Si Si O Si Si O O Si Si O Si O O O O O Si Si O O O O O O O O O O O Si O Si O O O Si O O O Si O O O O O O O O Si Si O O O O O Hf Hf Hf O O O Hf O O O O O Hf O Hf O Hf O O O O Hf O O Hf O Hf Hf Hf O O Hf Hf O Hf O O O O O Hf O O O O O Hf Hf Hf O Hf O Hf O O O O O O Hf O O O O O Hf O Hf Te O O O O O Te Te Zr O Te Te O O Zr O O Te O O O O O O", "tags": "111011101000100000101010100111110001000011100110010010100101111001100101112111111212122221212121122212221112112222121112212121122211112222221121111111111111111111111111", "positions_angstrom": [[2.566, 9.598, 10.072], [8.122, 1.075, 9.478], [1.64, 5.715, 9.799], [2.651, 1.291, 7.49], [4.206, 2.232, 11.148], [10.356, 9.553, 12.338], [4.699, 2.026, 12.699], [8.625, 1.405, 6.38], [7.625, 6.92, 13.014], [2.862, 2.906, 7.42], [1.826, 6.92, 8.773], [10.411, 3.842, 6.331], [3.534, 2.41, 13.789], [6.499, 3.457, 7.654], [7.624, 4.631, 7.698], [4.256, 3.054, 6.499], [7.015, 5.874, 6.874], [8.949, 10.359, 5.958], [3.28, 9.351, 11.501], [7.37, 8.236, 5.832], [4.21, 9.126, 15.635], [3.783, 0.12, 7.527], [4.007, 3.612, 10.294], [3.461, 9.398, 6.496], [4.355, 9.51, 12.676], [7.291, 8.768, 9.038], [8.755, 1.414, 8.023], [6.431, 1.217, 18.161], [1.772, 5.176, 11.288], [7.04, 3.978, 10.282], [9.225, 8.337, 14.416], [5.212, 1.149, 17.047], [2.096, 7.242, 5.627], [6.136, 8.044, 8.148], [7.091, 1.838, 5.894], [5.189, 2.456, 16.129], [9.135, 4.276, 7.243], [0.604, 6.722, 6.114], [6.324, 7.329, 6.685], [3.176, 3.6, 8.879], [3.252, 4.548, 11.362], [1.37, 7.332, 14.711], [7.413, 2.39, 10.113], [7.843, 4.937, 9.261], [9.776, 2.42, 5.748], [7.502, 8.004, 10.456], [1.718, 8.307, 9.583], [1.421, 3.504, 6.914], [3.222, 7.095, 7.95], [0.628, 4.031, 11.594], [3.409, 7.758, 6.472], [8.639, 8.682, 8.079], [7.39, 3.755, 13.132], [4.869, 7.239, 5.963], [1.699, 6.377, 12.349], [10.0, 7.893, 5.849], [8.78, 8.806, 6.431], [1.396, 0.192, 10.305], [7.026, 10.352, 9.286], [7.418, 4.535, 11.73], [1.24, 5.97, 13.858], [7.468, 4.669, 14.429], [10.19, 5.39, 13.661], [5.224, 0.85, 7.303], [3.758, 9.966, 8.988], [2.072, 4.658, 14.329], [5.465, 4.206, 10.024], [0.204, 5.249, 5.494], [0.657, 6.54, 7.732], [0.134, 0.297, 11.344], [5.748, 2.313, 6.782], [9.282, 0.572, 10.476], [1.746, 6.011, 20.564], [2.782, 6.097, 16.887], [8.669, 2.53, 24.208], [3.984, 0.918, 18.095], [8.327, 5.979, 18.823], [5.568, 4.245, 20.053], [5.908, 7.84, 20.029], [1.56, 0.829, 18.602], [4.525, 6.051, 20.337], [3.419, 6.034, 24.202], [10.951, 7.68, 20.14], [0.611, 2.533, 24.151], [9.635, 2.519, 20.264], [8.671, 6.028, 24.203], [3.412, 9.534, 24.205], [0.564, 7.785, 22.194], [9.816, 7.782, 23.78], [1.971, 7.771, 18.702], [7.229, 9.53, 22.68], [9.431, 4.268, 18.509], [9.816, 0.779, 23.783], [9.968, 7.358, 18.3], [8.342, 4.276, 22.391], [7.391, 6.493, 16.588], [5.015, 7.098, 18.159], [4.563, 0.781, 23.781], [5.815, 0.78, 22.196], [8.344, 0.777, 22.395], [2.808, 2.62, 18.775], [5.815, 7.779, 22.194], [4.563, 7.782, 23.778], [4.565, 4.282, 23.782], [10.684, 0.758, 20.089], [6.836, 9.644, 20.601], [8.742, 2.794, 13.059], [1.979, 6.034, 22.675], [8.988, 9.253, 18.036], [7.033, 6.049, 20.479], [7.229, 6.028, 22.68], [8.343, 7.781, 22.393], [5.815, 4.28, 22.198], [0.566, 0.781, 22.195], [1.766, 9.558, 20.523], [0.612, 6.034, 24.148], [3.074, 5.883, 18.913], [7.515, 7.973, 18.752], [5.075, 0.458, 12.745], [3.093, 7.785, 22.386], [3.094, 0.784, 22.389], [9.75, 0.671, 14.729], [7.228, 2.527, 22.681], [8.246, 2.589, 18.674], [1.976, 9.534, 22.675], [6.959, 2.443, 20.437], [5.625, 0.769, 20.084], [0.607, 9.534, 24.15], [1.98, 2.533, 22.677], [3.418, 2.534, 24.206], [4.373, 2.408, 20.2], [9.812, 9.353, 19.974], [9.676, 6.025, 20.382], [10.609, 9.121, 16.571], [5.854, 9.53, 24.148], [9.816, 4.278, 23.778], [5.86, 2.53, 24.154], [5.862, 6.034, 24.154], [8.664, 9.53, 24.213], [3.094, 4.283, 22.391], [1.667, 2.533, 20.52], [10.762, 4.248, 20.114], [0.566, 4.279, 22.192], [2.785, 9.698, 18.68], [7.987, 1.017, 15.412], [6.926, 4.361, 18.561], [0.543, 1.561, 12.275], [5.545, 8.438, 12.395], [2.496, 2.742, 16.528], [9.193, 0.731, 18.586], [3.6, 3.61, 15.357], [10.708, 9.468, 14.482], [8.674, 6.282, 14.839], [4.502, 9.439, 19.684], [10.64, 3.141, 13.24], [5.496, 6.264, 16.554], [1.67, 4.334, 18.687], [4.196, 4.209, 18.501], [1.069, 7.186, 16.766], [7.917, 9.989, 16.473], [6.055, 2.82, 13.1], [7.456, 8.567, 12.296], [8.452, 2.379, 16.564], [5.189, 7.805, 15.495], [3.016, 9.034, 16.7], [3.649, 9.301, 14.116], [5.2, 10.353, 16.054], [10.073, 6.013, 16.176]]}, "run_times": ["melt and quench of 2 cells with the learned potential PET-MAD, 64 runs (168 atoms): 2,189 to 7,628 s each on 4 vCPUs (AMD EPYC, Intel Xeon).", "r²SCAN relaxation, 128 runs (168 atoms): 124 to 956 s each on 16 vCPUs (AMD EPYC, Intel Xeon).", "HSE06 single point, 3 runs (168 atoms): 392 to 545 s each on 16 vCPUs (AMD EPYC)."]}